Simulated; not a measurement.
{"step": "Mo(NH)(CO)2* → Mo(CO)2* + NH*", "face": "β-Mo₂N(001)", "about": "Part of a network of reactions for the thermal atomic layer deposition of Mo2N on itself. The slab was cut from the crystal at rev-vdW-DF2's lattice (a = 4.244, c = 7.987 Å), and is 10.3 Å thick, with its lowest 67% of atoms held and Mo and N outermost. In rev-vdW-DF2 it had the lowest surface energy of 12 endings with the film's own formula, of 8 low-index faces that aren't polar, each in its smallest cell. In rev-vdW-DF2's tests of this slab with Cl, CO and an adatom, a finer k-mesh than the energies' moved an energy of adsorption by up to 0.03 eV (1.3%), a wider cell (where the site was the same) by 0.01 eV (0.4%), and more held layers by 0.01 eV (0.6%), where the percentages are of those energies' mean size. In rev-vdW-DF2 3.5% of the bulk crystal's phonon modes are imaginary, down to 125i cm⁻¹, so it may distort, though this slab didn't. By that functional's static energies this ending would take up more N wherever the film is stable, so a lone fragment here binds to a face that would probably be partly covered. Vibrations are taken on a rigid slab, so by the reduced mass the stretch of a bond to one of its N, other than H's, can be a quarter or more too low. The film is taken to be this form of the crystal, though it may grow in another, or be amorphous.", "method": "Plane-wave PAW DFT in our DFT code. rev-vdW-DF2 made the structures and vibrations, from starts that learned potentials proposed, and r²SCAN+rVV10, optB88-vdW and RPBE are single points on those structures. optB88-vdW is close kin to rev-vdW-DF2, so their agreement shows little, and RPBE has no dispersion, so it binds large fragments too weakly. A star marks what is adsorbed. Each fragment is alone in its cell on a clean face, where a film that grows is crowded and rough. Energies are electronic, with no zero-point energy unless they say so. The slab is Mo72N36, with its lowest 72 atoms held, in a cell of 1.08 nm² by 27.5 Å, with a dipole correction. Its k-mesh is 2×2 shifted for structures and 3×3 shifted for energies, which are extrapolated from a Gaussian smearing of 0.2 eV. Each energy had a search for lower electronic states. rev-vdW-DF2's also tested for a magnet, and the other methods have spin only where it found one. Wavenumbers are with the slab held still, so by the reduced mass the stretch of a bond to one of its atoms is too low, by up to about half where that atom is much the lighter. Reactants and products are each at their lowest found, and apart, from runs that aren't among those timed here. Atoms count as bonded within 1.22 times the sum of their covalent radii plus 0.1 Å, and hollows of different stacking aren't told apart.", "search": "The learned potential PET-MAD began 18 scans and 40 guesses with the bonds half made, and refined the lowest, which it also tried at 24 other places. Another learned potential climbed from 32 copies of the lowest tops. DFT tried 4 of the lowest paths, and a lower one may exist. Moves between sites and conformers are taken to be faster than the step. One calculator jumped between all these structures, which is the likely cause of any warning on its trajectory's energy.", "known_errors": ["Against 15 barriers of small molecules on Ru, Rh, Ir and NiAl, derived from measurements (three are those of functionals that match molecular beams, one of them RPBE), the mean absolute error was 0.41 eV (46% of the mean size) in rev-vdW-DF2, 0.50 (55%) in r²SCAN+rVV10, 0.35 (39%) in optB88-vdW and 0.16 (18%) in RPBE. On average rev-vdW-DF2 put the 7 from the gas 0.56 eV (77%) too low, the 5 splittings on the surface 0.29 eV (31%) too low and the 3 recombinations 0.28 eV (22%) too high. In rev-vdW-DF2, 29 differences between them of over 0.2 eV (0.87 on average) were 58% off, and 86% had the right sign. So rev-vdW-DF2 missed our pass mark (0.2 eV and 25%, with differences under 50% off and 85% right in sign). RPBE met it. Trends between faces are barely tested. No measured case had a halogen, a precursor or a large ligand, or was on Mo or a silicide.", "In all 26 whole reactions that were checked against tabulated enthalpies (of metal halides, carbonyls and RuO₄), all four methods put the way from the gaseous precursor to the film too far uphill, by a mean 1.6 to 1.9 eV a molecule (47% to 57% of the mean size). Their spread doesn't show this error, and how it's shared among the steps is unknown.", "A random 162 steps were searched again on PET-MAD alone, about three times as hard and from another seed. In rev-vdW-DF2 its top was over 0.1 eV lower (about 14% of a typical barrier) in 24, and that much higher in 11. Only 10 of the lower ones were converged saddles that lead to the products, and those were at most 0.5 eV lower.", "As a test of the program alone, VASP made r²SCAN+rVV10 single points on the same structures for 1099 steps of smaller fragments without spin. Its barriers differed from our DFT code's by a mean 0.004 eV (0.6% of their mean size), and by at most 0.03."], "outcome": "The top is a saddle that was converged on DFT's forces, with a negative curvature along its mode. DFT relaxations from its two sides gave the structures before and after it. Those could stop at 0.05 eV/Å, so either may be a shelf and no true minimum.", "top_above_the_reactants_eV": {"rev-vdW-DF2": 0.72, "r²SCAN+rVV10": 0.79, "optB88-vdW": 0.7, "RPBE": 0.74, "range": "0.09 eV, 12% of their mean size (0.09 eV without RPBE)"}, "reaction_energy_eV": {"rev-vdW-DF2": -0.48, "r²SCAN+rVV10": -0.26, "optB88-vdW": -0.36, "RPBE": -0.3, "range": "0.22 eV, 63% of their mean size (0.22 eV without RPBE)", "signs": "agree"}, "rates": {"about": "By transition-state theory, at kT/h over the highest in free energy of the top and the two sides, with no tunnelling, diffusion or count of equivalent paths. Where two fragments meet, a constant is per site, and is to be multiplied by both coverages. The adsorbate's atoms vibrate harmonically on a rigid slab, with imaginary modes and those under 50 cm⁻¹ raised to that, which understates the entropy of what is loosely bound.", "°C": [200, 300, 400], "forward": {"rev-vdW-DF2_zero_point_change_to_the_top_eV": -0.04, "rev-vdW-DF2_prefactor_over_the_top_at_300_°C_per_s": "1.1e+13", "log10_rate_constant_per_s": {"rev-vdW-DF2": [5.7, 7.1, 8.0], "r²SCAN+rVV10": [5.0, 6.5, 7.5], "optB88-vdW": [5.9, 7.2, 8.1], "RPBE": [5.5, 6.9, 7.8], "range": [0.9, 0.7, 0.6], "range_without_RPBE": [0.9, 0.7, 0.6]}}, "backward": {"rev-vdW-DF2_zero_point_change_to_the_top_eV": 0.01, "rev-vdW-DF2_prefactor_over_the_top_at_300_°C_per_s": "2.4e+13", "log10_rate_constant_per_s": {"rev-vdW-DF2": [0.4, 2.7, 4.3], "r²SCAN+rVV10": [2.0, 4.1, 5.5], "optB88-vdW": [1.9, 3.9, 5.4], "RPBE": [2.0, 4.0, 5.5], "range": [1.6, 1.4, 1.2], "range_without_RPBE": [1.6, 1.4, 1.2]}}}, "in_rev-vdW-DF2": {"apart": {"Mo(NH)(CO)2*": "Mo to 4 Mo and 1 N; C to 1 Mo (×2); O to 1 Mo; N to 2 Mo", "Mo(CO)2*": "Mo to 3 Mo and 1 N; C to 4 Mo; C to 2 Mo; O to 2 Mo", "NH*": "N to 4 Mo"}, "along_the_path": {"before": {"eV_against_the_top_on_the_structures_mesh": -0.71, "parting_Mo1–N6_Å": 2.06, "bonded": "Mo to 4 Mo and 1 N; C to 1 Mo (×2); O to 1 Mo; N to 2 Mo"}, "top": {"eV_against_the_top_on_the_structures_mesh": 0.0, "parting_Mo1–N6_Å": 2.86, "bonded": "Mo to 4 Mo and 1 N; C to 1 Mo (×2); O to 1 Mo; N to 2 Mo"}, "after": {"eV_against_the_top_on_the_structures_mesh": -0.41, "parting_Mo1–N6_Å": 3.69, "bonded": "Mo to 3 Mo and 1 N; C to 1 Mo (×2); O to 1 Mo; N to 4 Mo"}}, "at_the_top": {"bonds_to_the_slab_Å": {"Mo1–N(s)": [2.04], "Mo1–Mo(s)": [2.42, 2.81, 2.91, 3.4], "C2–Mo(s)": [2.37], "O3–Mo(s)": [2.19], "C4–Mo(s)": [1.97], "N6–Mo(s)": [2.05, 2.13]}, "own_bonds_Å": {"Mo1–C2": 1.95, "C2–O3": 1.25, "Mo1–C4": 2.24, "Mo1–O5": 2.34, "C4–O5": 1.22, "N6–H7": 1.03}, "bader_charge_e": -1.56, "bader_charges_e": {"Mo1": 1.03, "C2": 0.28, "O3": -1.17, "C4": 0.33, "O5": -1.13, "N6": -1.26, "H7": 0.37}, "work_function_eV": {"clean": 4.15, "with_it": 4.44}, "d_band_centre_of_the_bonded_atoms_when_clean_eV": -0.31, "largest_move_of_a_slab_atom_Å": 0.35, "wavenumbers_cm-1": "253i 69 117 120 135 197 241 256 330 384 392 403 418 465 487 526 554 707 1453 1582 3373", "structure_Å": "Mo1 0.00 0.00 1.55; C2 1.91 -0.37 1.67; O3 3.13 -0.59 1.78; C4 -1.86 -1.19 1.89; O5 -1.46 -1.05 3.04; N6 -0.75 2.71 1.04; H7 -0.79 3.09 1.99; Mo(s) -2.06 1.93 -0.34; Mo(s) 0.94 -1.21 -0.32; N(s) -0.62 0.41 -0.35; Mo(s) 0.86 2.04 -0.18; Mo(s) -2.11 -1.20 -0.06; Mo(s) 3.84 -1.06 -0.23"}}, "notes_on_the_results": {"doubts": ["Mo(CO)2* moves an atom of the slab by 1.56 Å, so it doesn't simply lie on the face as that was cut."]}, "run_times": ["a search for a fragment's poses with the learned potential PET-MAD (115 atoms): 1,325 s on 16 vCPUs (Intel Xeon).", "a search for a step's saddles with the learned potential PET-MAD (115 atoms): 1,167 s on 16 vCPUs (AMD EPYC).", "rev-vdW-DF2 search for a saddle and its ends in our DFT code, with the learned potential PET-MAD choosing the steps, 2 runs (115 atoms): 1,583 to 2,460 s each on 16 vCPUs (Intel Xeon).", "rev-vdW-DF2 relaxation of a slab in our DFT code (108 atoms): 56 s on 16 vCPUs (AMD EPYC).", "rev-vdW-DF2 single point on a slab in our DFT code, with a search for lower electronic states, 3 runs (108 to 115 atoms): 31 to 1,487 s each on 16 vCPUs (AMD EPYC, Intel Xeon).", "r²SCAN+rVV10 single point on a slab in our DFT code, with a search for lower electronic states, 2 runs (108 to 115 atoms): 227 to 516 s each on 16 vCPUs (AMD EPYC, Intel Xeon).", "optB88-vdW single point on a slab in our DFT code, with a search for lower electronic states, 2 runs (108 to 115 atoms): 95 to 257 s each on 16 vCPUs (Intel Xeon).", "RPBE single point on a slab in our DFT code, with a search for lower electronic states, 2 runs (108 to 115 atoms): 94 to 122 s each on 16 vCPUs (AMD EPYC, Intel Xeon).", "searches for saddles and their ends with a learned potential, and not DFT (115 atoms): 41 s on one shared H100.", "rev-vdW-DF2 force constants of an adsorbate by finite differences in our DFT code, 2 runs (115 atoms): 454 to 1,113 s each on 16 vCPUs (AMD EPYC, Intel Xeon)."]}